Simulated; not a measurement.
{"formula": "Ca2AgPuO6", "space_group": "C2/m", "property": "orbital make-up of the electronic states", "method": {"name": "r²SCAN+U (U = 1 eV on Pu), with Löwdin's projections of the states", "program": "dft", "known_error": "We haven't tested it with a U on an f shell, and without a U another choice of orbitals often changes a share by 10 to 60% of itself, and typically moves a centre by 0.1 eV, or by 0.3 for an early metal's d and 0.7 for a metal's p."}, "notes": ["The DFT code projects the states on free atoms' orbitals, made orthogonal by Löwdin's method, and our own script averages over energy, so counts and shares are approximate.", "A shell's centre is the mean energy of the middle 80% of its filled states, over all its element's atoms, and its marks are the means around their 10% and 90% points. Its count includes its share of the bonds, so a formally empty shell has one too.", "What a shell has below the lowest energy that is counted, as in the 2s bands of N, O and F, is left out, so its count can be short.", "Energies are from the valence-band top, and states are counted down to −12 eV. A shell may have gaps between its marks, so its centre is a mean and needn't be a level. Weight in a distant band can pull a mark far out, and the centre too.", "The U lowers the filled states of the shell that it acts on and raises the empty ones, so these figures depend on its size.", "In reality the 5f states of Pu are much changed by spin–orbit coupling and by correlation, which are left out, so their figures are only a rough guide.", "The shares of the highest filled and the lowest empty state are means over any states that are degenerate with them. Those within 0.3 eV can differ, since a flatter band nearby can outweigh that state.", "The rest of the states lies in shells that aren't named, such as most elements' outer s, or in no orbital, as between the atoms. Most metals' empty p shells aren't projected on, so their neighbours' counts and shares take in part of that weight.", "The empty d shell of Ca is projected on for the shares, and not for the counts.", "The d shells of Ca and Pu are wide enough to take in part of the neighbours' states, so their weight in the filled states can be too high.", "The remaining notes are on the crystal's structure and ground state.", "r²SCAN+U can choose the wrong magnetic order, or give one to a crystal that really has none."], "caution": "The crystal's structure or ground state is in some doubt; see the notes after the results.", "values": {"filled_shells": {"Ag 4d": {"electrons_per_atom": 9.7, "centre_eV": -2.62, "lower_mark_eV": -4.6, "upper_mark_eV": -1.0}, "Pu 6d": {"electrons_per_atom": 1.7, "centre_eV": -4.63, "lower_mark_eV": -5.3, "upper_mark_eV": -3.3}, "Pu 5f": {"electrons_per_atom": 4.7, "centre_eV": -2.98, "lower_mark_eV": -4.3, "upper_mark_eV": -1.3}, "O 2p": {"electrons_per_atom": 4.8, "centre_eV": -3.37, "lower_mark_eV": -5.0, "upper_mark_eV": -1.7}}, "shares_within_0.3_eV_of_the_valence_band_top_percent": {"Ag 4d": 42, "O 2p": 40, "Pu 5f": 11, "Pu 6d": 1, "Ca 3d": 1, "the rest": 5}, "shares_within_0.3_eV_of_the_conduction_band_bottom_percent": {"Pu 5f": 74, "O 2p": 18, "Ag 4d": 2, "Ca 3d": 2, "the rest": 4}, "shares_of_the_highest_filled_state_percent": {"O 2p": 41, "Ag 4d": 34, "Pu 5f": 18, "the rest": 6}, "shares_of_the_lowest_empty_state_percent": {"Pu 5f": 81, "O 2p": 15, "Ca 3d": 2, "the rest": 2}}, "structure": {"cell": {"a": 10.488, "b": 5.754, "c": 5.685, "beta": 122.27}, "sites": [["Ag", "2a", 0, 0, 0], ["Ca", "4i", 0.2503, 0, 0.7042], ["Pu", "2d", 0, 0.5, 0.5], ["O", "4i", 0.3042, 0, 0.1521], ["O", "8j", 0.0838, 0.2581, 0.3534]], "relaxed_in": "r²SCAN+U (U = 1 eV on Pu)", "starting_structure": "a calculated one from the Alexandria database"}, "ground_state": {"method": "r²SCAN+U", "program": "dft", "energy_above_hull_meV_per_atom": 101, "magnetic_order": "antiferromagnetic"}, "notes_on_the_results": {"notes": ["The remaining notes are on the crystal's structure and ground state.", "The ground state's moments on plutonium are the spins alone, without the orbital moments that spin–orbit coupling brings. The real moments on plutonium, and their order, may be quite different, or they may vanish.", "The electrons with a U may settle in several states, and this is the lowest that a search found in this cell."]}, "run_times": {"this_property": ["r²SCAN+U single point with density of states, 2 runs (20 atoms, 100 k-points, 700-point k-mesh for the density of states, spin-polarised): 5.8 to 12 min each on 16 vCPUs.", "Of these, the runs added for the analysis of the shells (methods run: r²SCAN+U) used 3.2 vCPU-hours.", "Of these, the runs added for the analysis of the band edges (methods run: r²SCAN+U) used 93 vCPU-minutes.", "A calculation may also rest on runs that weren't added for it."]}}